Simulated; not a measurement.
{"formula": "SrNiSi3", "space_group": "I4mm", "property": "phonon spectrum", "method": {"name": "harmonic phonons by finite displacements in r²SCAN", "program": "The DFT code for the forces and phonopy 4.13 for the interpolation, with our own scripts for the force constants and sums", "known_error": "In our tests on crystals that r²SCAN makes metals without moments, the entropy at 298 K was typically 2% from the measured one and at worst 13% too low (13 crystals), the highest optical frequency at Γ, without any longitudinal shift, typically 4% and at worst 14% (14), and the zone's boundary wasn't tested."}, "notes": ["The force constants are from frozen waves at 10 distinct wavevectors, on a superlattice that is at least 11 Å across.", "The electrons are smeared by 0.15 eV, which weakens any anomaly that comes from the Fermi surface.", "The sums over the modes are given whether or not the crystal survives to each temperature, and leave out anharmonicity, thermal expansion and the electrons' part.", "The k-points can move a metal's low modes far: in our tests a denser mesh raised one by half in one metal, and made a large imaginary one real in another.", "An instability that the Fermi surface causes between the calculated wavevectors could be missed, as could a weak one to a uniform strain.", "The Debye temperature is that of a Debye spectrum with the same mean frequency, and can lie far from the usual one, which rests on the sound waves.", "The dispersion's lines are in the reciprocal axes of the conventional cell, and run from Γ up to the wave that doubles the primitive cell. A point with * is interpolated, which is least sure for the lowest branches, and can make a real mode imaginary.", "Wavevectors q are in the reciprocal axes of the conventional cell."], "structure": {"cell": {"a": 4.175, "c": 9.765}, "sites": [["Sr", "2a", 0, 0, 0], ["Ni", "2a", 0, 0, 0.3543], ["Si", "2a", 0, 0, 0.5969], ["Si", "4b", 0, 0.5, 0.2492]], "relaxed_in": "r²SCAN", "starting_structure": "a calculated one from the Materials Project"}, "values": {"has_imaginary_modes": false, "highest_frequency_cm-1": 352, "optical_frequencies_at_gamma_cm-1": [149, 149, 166, 185, 185, 266, 266, 272, 277, 310, 310, 352], "frequencies_at_zone_boundary_cm-1": {"q = (0, 0, 1)": [107, 107, 123, 123, 147, 164, 164, 188, 252, 270, 272, 272, 309, 309, 335], "q = (1/2, 0, 1/2)": [111, 121, 134, 137, 148, 175, 194, 225, 239, 268, 274, 312, 312, 321, 328], "q = (1/2, 1/2, 0)": [113, 123, 133, 177, 189, 198, 212, 220, 273, 278, 278, 308, 314, 324, 340]}, "dispersion_cm-1": {"(ζ, 0, 0)": {"ζ = 0": [0, 0, 0, 149, 149, 166, 185, 185, 266, 266, 272, 277, 310, 310, 352], "ζ = 1/4*": [68, 80, 110, 140, 149, 161, 185, 209, 252, 264, 278, 302, 311, 313, 347], "ζ = 1/2": [109, 119, 138, 140, 154, 173, 187, 227, 242, 270, 274, 312, 314, 321, 328], "ζ = 3/4*": [109, 121, 123, 127, 165, 169, 189, 196, 258, 260, 271, 296, 310, 312, 331], "ζ = 1": [107, 107, 123, 123, 147, 164, 164, 188, 252, 270, 272, 272, 309, 309, 335]}, "(ζ, ζ, 0)": {"ζ = 0": [0, 0, 0, 149, 149, 166, 185, 185, 266, 266, 272, 277, 310, 310, 352], "ζ = 1/8*": [44, 57, 81, 148, 155, 156, 188, 197, 259, 265, 278, 290, 309, 313, 350], "ζ = 1/4": [81, 104, 133, 147, 155, 168, 196, 217, 260, 270, 281, 303, 310, 320, 343], "ζ = 3/8*": [111, 113, 138, 160, 179, 193, 202, 228, 265, 273, 290, 298, 321, 322, 337], "ζ = 1/2": [113, 123, 133, 177, 189, 198, 212, 220, 273, 278, 278, 308, 314, 324, 340]}, "(0, 0, ζ)": {"ζ = 0": [0, 0, 0, 149, 149, 166, 185, 185, 266, 266, 272, 277, 310, 310, 352], "ζ = 1/4*": [35, 35, 52, 147, 147, 169, 182, 182, 267, 267, 272, 273, 310, 310, 350], "ζ = 1/2": [66, 66, 99, 142, 142, 175, 175, 176, 265, 269, 269, 273, 310, 310, 344], "ζ = 3/4*": [92, 92, 132, 132, 134, 167, 167, 184, 256, 271, 271, 271, 309, 309, 338], "ζ = 1": [107, 107, 123, 123, 147, 164, 164, 188, 252, 270, 272, 272, 309, 309, 335]}}, "density_of_states": {"bin_width_cm-1": 20, "percent_of_modes": [0, 0, 1, 1, 3, 7, 10, 8, 9, 9, 4, 3, 3, 15, 5, 14, 9, 2]}, "mean_frequency_cm-1": 220, "mean_frequency_by_element_cm-1": {"Sr": 142, "Ni": 200, "Si": 253}, "debye_temperature_of_the_mean_frequency_K": 422, "widest_gap_cm-1": 10, "branch_groups": [{"branches": 8, "range_cm-1": [0, 229], "kinetic_energy_percent": {"Si": 37, "Sr": 35, "Ni": 28}}, {"branches": 7, "range_cm-1": [239, 352], "kinetic_energy_percent": {"Si": 86, "Ni": 11}}], "zero_point_energy_meV_per_atom": 40.9, "vibrational_free_energy_meV_per_atom": {"50 K": 41, "100 K": 39, "200 K": 26, "298 K": 3, "600 K": -109, "1000 K": -316}, "vibrational_entropy_J_per_K_mol_atoms": {"50 K": 1.4, "100 K": 6.7, "200 K": 18.1, "298 K": 26.6, "600 K": 43.1, "1000 K": 55.7}, "isochoric_heat_capacity_J_per_K_mol_atoms": {"50 K": 3.9, "100 K": 12.1, "200 K": 20.0, "298 K": 22.5, "600 K": 24.3, "1000 K": 24.7}, "isochoric_specific_heat_at_298_K_J_per_g_K": 0.488, "mean_on_site_force_constant_N_per_m": {"Sr": 116, "Ni": 154, "Si": 114}, "rms_displacement_along_one_axis_at_298_K_Å": {"Sr": 0.077, "Ni": 0.071, "Si": 0.083}, "rms_displacement_along_one_axis_at_0_K_Å": {"Sr": 0.039, "Ni": 0.04, "Si": 0.052}, "rms_displacement_by_axis_at_298_K_Å": {"Sr": {"c": 0.079, "perpendicular to c": 0.076}, "Ni": {"c": 0.07, "perpendicular to c": 0.072}, "Si": {"c": 0.075, "perpendicular to c": 0.087}}}, "measured": ["Measured: Debye temperature 458 K (polycrystal, calorimetric, low-temperature heat capacity)."], "ground_state": {"method": "r²SCAN", "program": "dft", "energy_above_hull_meV_per_atom": 15, "magnetic_order": "none"}, "notes_on_the_results": {"notes": ["The zone's boundary is listed only where a wave doubles the cell. The softest mode there has 80% of its kinetic energy on Sr and 15% on Si, and moves the atoms mostly perpendicular to c. Sr moves furthest."]}, "run_times": {"this_property": ["r²SCAN single point, 48 runs: from 22 s (5 atoms, 1,152 k-points) to 5.3 min (20 atoms, 288 k-points) on 4 vCPUs, summing to 99 min.", "r²SCAN single point, 11 runs: from 17 s (5 atoms, 1,152 k-points) to 57 s (20 atoms, 288 k-points) on 16 vCPUs (AMD EPYC), summing to 8.3 min.", "phonopy, phonon spectrum and thermal properties from given force constants (5 atoms): 2 s on 4 vCPUs (AMD EPYC).", "phonopy, phonon density of states from given force constants (5 atoms): 2 s on 4 vCPUs (AMD EPYC).", "phonopy, phonon dispersion from given force constants (5 atoms): 2 s on 4 vCPUs (AMD EPYC).", "Together these used 8.8 vCPU-hours."]}}